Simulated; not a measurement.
{"formula": "C18H12N2O4Zn", "space_group": "P-1", "property": "band gap", "method": {"name": "HSE06, without phonons or spin–orbit coupling, but for the values that name the coupling", "program": "dft", "known_error": "In our tests on 150 semiconductors to which it gave 1 to 4 eV, HSE06 missed the measured gap by 0.3 eV on average, and was up to about 1 eV too narrow in ionic ones."}, "notes": ["Coordinates of k are in the reciprocal axes of the conventional cell."], "caution": "The crystal's structure or ground state is in some doubt; see the notes after the results.", "values": {"band_gap_eV": 3.96, "gap_type": "indirect, but nearly direct", "valence_top_at": "zone-boundary point k = (0, 0, 0.5)", "conduction_bottom_at": "Γ", "least_direct_gap_eV": 3.97, "least_direct_gap_at": "zone-boundary point k = (0, 0, 0.5)", "band_gap_with_spin_orbit_eV": 3.95}, "structure": {"cell": {"a": 8.83, "b": 10.081, "c": 9.8, "alpha": 80.39, "beta": 74.82, "gamma": 71.76}, "sites": [["N", "2i", 0.1442, 0.3633, 0.209], ["N", "2i", 0.2478, 0.6477, 0.4267], ["H", "2i", 0.0224, 0.5538, 0.1223], ["H", "2i", 0.0968, 0.0922, 0.569], ["H", "2i", 0.1785, 0.864, 0.3904], ["H", "2i", 0.2051, 0.2707, 0.8858], ["H", "2i", 0.1878, 0.843, 0.9536], ["H", "2i", 0.2249, 0.0477, 0.0399], ["H", "2i", 0.2377, 0.5594, 0.905], ["H", "2i", 0.2857, 0.1736, 0.2807], ["H", "2i", 0.3378, 0.4326, 0.4453], ["H", "2i", 0.3799, 0.8708, 0.1621], ["H", "2i", 0.4554, 0.5803, 0.779], ["H", "2i", 0.5172, 0.1601, 0.0707], ["Zn", "2i", 0.0605, 0.6381, 0.6134], ["C", "2i", 0.1372, 0.3316, 0.6255], ["C", "2i", 0.1265, 0.0824, 0.6714], ["C", "2i", 0.1074, 0.8372, 0.7073], ["C", "2i", 0.135, 0.4694, 0.1066], ["C", "2i", 0.1521, 0.1955, 0.7171], ["C", "2i", 0.1396, 0.9558, 0.7566], ["C", "2i", 0.188, 0.1817, 0.8502], ["C", "2i", 0.1793, 0.9419, 0.8879], ["C", "2i", 0.2011, 0.0556, 0.9352], ["C", "2i", 0.2576, 0.4723, 0.9859], ["C", "2i", 0.2814, 0.2565, 0.1943], ["C", "2i", 0.2606, 0.7677, 0.348], ["C", "2i", 0.3502, 0.5272, 0.3788], ["C", "2i", 0.3725, 0.7705, 0.2192], ["C", "2i", 0.3984, 0.3589, 0.9669], ["C", "2i", 0.4099, 0.2499, 0.0761], ["C", "2i", 0.465, 0.521, 0.2518], ["C", "2i", 0.4773, 0.6449, 0.1673], ["O", "2i", 0.0085, 0.8644, 0.6268], ["O", "2i", 0.1069, 0.3398, 0.5057], ["O", "2i", 0.1601, 0.4314, 0.6734], ["O", "2i", 0.1794, 0.7126, 0.7461]], "relaxed_in": "r²SCAN+rVV10", "starting_structure": "a measured one from the Crystallography Open Database"}, "ground_state": {"method": "r²SCAN+rVV10", "program": "dft", "energy_above_hull_meV_per_atom": 199, "band_gap_eV": 2.78, "magnetic_order": "none"}, "notes_on_the_results": {"notes": ["The gap with spin–orbit coupling is HSE06's, less the 0.01 eV that the coupling takes from the gap in r²SCAN on this structure.", "The remaining notes are on the crystal's structure and ground state.", "The crystal's relaxation moved far from the starting structure.", "Its volume ends 6% smaller than in the measured structure from which it began. The calculation leaves out thermal and zero-point expansion."]}, "run_times": {"this_property": ["HSE06 single point with band energies (74 atoms, 12 k-points, bands at 6 k-points): 51 s on 32 vCPUs (AMD EPYC).", "r²SCAN single point, 2 runs (74 atoms): 8 s (12 k-points) and 27 s (60 k-points) on 16 vCPUs.", "r²SCAN single point with band energies, 2 runs (74 atoms, 12 k-points): 12 s (bands at 7 k-points) and 26 s (bands at 68 k-points) on 16 vCPUs (AMD EPYC).", "r²SCAN+SOC single point with band energies (74 atoms, 12 k-points, with a search for the band edges over many further k-points): 36 s on 16 vCPUs (AMD EPYC).", "Together these used 56 vCPU-minutes.", "Of these, the runs added for a study of the band edges with spin–orbit coupling (methods run: r²SCAN, r²SCAN+SOC) used 29 vCPU-minutes.", "A calculation may also rest on runs that weren't added for it."]}}